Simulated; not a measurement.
{"formula": "Cu2CdGeS4", "space_group": "I-42m", "property": "piezoelectric response", "method": {"name": "r²SCAN, from the Berry phases and stresses of strained cells, the Born charges and the vibrations at Γ, at 0 K", "program": "dft", "known_error": "In our tests of r²SCAN on three crystals like wurtzite, d₃₃ was 2 to 20% from the measured one, and a soft crystal's coefficients, or those whose electrons' and atoms' parts largely cancel, can be much further off."}, "notes": ["The coefficients are the independent ones of one domain, in Voigt's notation, with x along a and y in the plane of a and b. e is for a held strain, and d for a free crystal. Both change sign in the inverted crystal.", "The remaining notes are on the crystal's structure and ground state.", "r²SCAN puts Cu's and Ag's filled d levels too high, so such a compound's gap is typically 0.6 to 1.1 eV too narrow, and can close."], "caution": "Some of these results are doubtful; see the notes after them.", "structure": {"cell": {"a": 5.495, "c": 10.474}, "sites": [["Cu", "4d", 0, 0.5, 0.25], ["Cd", "2a", 0, 0, 0], ["Ge", "2b", 0, 0, 0.5], ["S", "8i", 0.2267, 0.2267, 0.3663]], "relaxed_in": "r²SCAN", "starting_structure": "a calculated one from the Alexandria database"}, "values": {"largest_longitudinal_e_C_per_m2": 0.27, "largest_longitudinal_d_pC_per_N": 3.2, "largest_shear_d_pC_per_N": 6.7, "size_of_hydrostatic_d_pC_per_N": 0.0, "largest_longitudinal_g_mV_m_per_N": 33.2, "largest_thickness_coupling_k2_percent": 0.5, "largest_shear_thickness_coupling_k2_percent": 1.8, "largest_clamped_film_e31f_C_per_m2": 0.27, "largest_harvesting_figure_GPa": 0.75, "e_C_per_m2": {"e14": -0.27, "e36": -0.15}, "d_pC_per_N": {"d14": -6.7, "d36": -3.4}, "elastic_constants_GPa": {"C11": 105, "C12": 69.2, "C13": 64.3, "C33": 95.8, "C44": 40.4, "C66": 44.4}}, "ground_state": {"method": "r²SCAN", "program": "dft", "energy_above_hull_meV_per_atom": 0, "magnetic_order": "none"}, "notes_on_the_results": {"notes": ["The longitudinal e is largest in size along (x, y, z) = (0.58, 0.58, 0.58), at −0.27 C/m². Of that, +0.69 comes from the electrons with the atoms held, and −0.96 from the atoms' shifts.", "A plate's most nearly longitudinal thickness vibration has a coupling k² of up to 0.5%, with the plate's normal along (x, y, z) = (0.57, 0.57, 0.59). Along it, the static permittivity with the cell held is 10.8, and the stiffness against stretching is 133 GPa. A shear thickness vibration's k² is up to 1.8%, with the normal along the lattice's [110]. Its motion is along (x, y, z) = (0.00, 0.00, 1.00), with an e of 0.27 C/m² in size and a stiffness at zero field of 40.4 GPa. The static permittivity along that normal is 11.0.", "In a film that its substrate holds in the plane, the transverse coefficient e₃₁,f, which is the charge on its faces for a stretch in the plane, is up to 0.27 C/m² in size, with the film's normal along a. With that normal, e₃₁,f is −0.27 C/m² for a stretch along (x, y, z) = (0.00, 0.71, 0.71), against +0.27 for one across that. Of the −0.27, +0.62 comes from the electrons with the atoms held, and −0.89 from the atoms' shifts. The harvesting figure e₃₁,f²/ε is up to 0.75 GPa, with the normal along a, where the film's relative permittivity is 11.0.", "In size, the largest longitudinal d is 3.2 pC/N, along (x, y, z) = (0.58, 0.58, 0.58). The largest voltage coefficient g of a plate with electrodes on its faces, which is d over the free crystal's permittivity, both along its normal, is 33.2 mV m/N, along (x, y, z) = (0.57, 0.57, 0.58). The largest shear coefficient of any cut is 6.7 pC/N in size, with the field along a, and the shear in the plane normal to the field. The crystal isn't polar, so an equal pressure on all sides gives no polarisation.", "The electrons' and the atoms' parts largely cancel, so e and the figures that follow from it are rough."]}, "run_times": {"this_property": ["r²SCAN DFPT Γ-point phonons, permittivity and Born charges with their ground state (8 atoms, 245 k-points, further k-points of its own for the field's response): 57 s on 16 vCPUs (AMD EPYC).", "r²SCAN single point with Berry-phase polarisation, 3 runs (8 atoms, 9×9×9 k-mesh): 55 to 74 s each on 4 vCPUs (AMD EPYC), summing to 3.4 min.", "r²SCAN single point with Berry-phase polarisation, 2 runs (8 atoms, 9×9×9 k-mesh): 42 to 43 s each on 16 vCPUs (AMD EPYC).", "Together these used 51 vCPU-minutes."]}}